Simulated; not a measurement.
{"formula": "KSbF6", "space_group": "P4_2/mcm", "property": "Mössbauer parameters", "of": {"nucleus": "121Sb"}, "method": {"name": "r²SCAN", "program": "dft", "known_error": "In our tests its isomer shifts missed 16 measured ones by 0.5 mm/s on average, and its quadrupole couplings missed 83 measured ones of various elements, three of them Sb's, by 10% in the median."}, "notes": ["The parameters are for atoms at rest. Velocities are for the γ ray of 37.13 keV. The coupling is eQVzz, for the ground level's tabulated quadrupole moment Q of −543 mb (Stone, IAEA, INDC(NDS)-0833, 2021).", "The isomer shift is against InSb, from the density at the nucleus by a straight line that is fitted to the measured shifts of 16 sites. In our tests that line put InSb itself at +0.47 mm/s, and not at zero. How well it ranks similar crystals hasn't been tested.", "Spin–orbit coupling is left out, which can move the gradients at and beside Sb. In our tests it moved some heavy elements' by next to nothing, and Bi's in Bi₂Se₃ by over half.", "The remaining notes are on the crystal's structure and ground state.", "The gap of a halide in r²SCAN is typically 25 to 35% too narrow, by our tests."], "values": {"sites": {"Sb": {"isomer_shift_mm_per_s": 10.13, "quadrupole_coupling_mm_per_s": 0.49, "Vzz_1e21_V_per_m2": -1.12, "asymmetry": 0.34, "Vzz_axis": "at right angles to c"}}}, "structure": {"cell": {"a": 5.231, "c": 9.71}, "sites": [["K", "2b", 0, 0, 0.25], ["Sb", "2c", 0.5, 0.5, 0], ["F", "4i", 0.243, 0.243, 0], ["F", "8o", 0.3181, 0.3181, 0.3632]], "relaxed_in": "r²SCAN", "starting_structure": "a calculated one from the Materials Project"}, "ground_state": {"method": "r²SCAN", "program": "dft", "energy_above_hull_meV_per_atom": 0, "magnetic_order": "none"}, "notes_on_the_results": {"notes": ["By Löwdin's projections, Sb's valence shell holds 0.87 s and 1.45 p electrons, of which the p orbital along the axis of Vzz holds 0.48 electrons, and the two across it 0.48 each on average. These counts move charge from anions to cations, so they compare only between sites with like neighbours, and to about 0.03 electron. In our tests an imbalance of under 0.2 electron followed the gradient poorly. In a few test crystals an s electron was worth about −19 mm/s of shift, and a p electron +1."]}, "run_times": {"this_property": ["r²SCAN single point with electric field gradients (16 atoms, 150 k-points): 10 s on 4 vCPUs (AMD EPYC).", "r²SCAN single point (16 atoms, 150 k-points): 15 s on 4 vCPUs (AMD EPYC).", "Together these used 1.7 vCPU-minutes."]}}